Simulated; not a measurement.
{"formula": "Na3PbF7", "space_group": "Cm", "property": "Bader charges", "method": {"name": "r²SCAN, with Bader's analysis of the density", "program": "our DFT code", "known_error": "In our tests on over 100 crystals, our DFT code's and VASP's mean charges of an element differed by 0.01 e in the median, and by about 0.3 e at most, in perchlorates, where our DFT code's match a calculation with all the electrons."}, "notes": ["A Bader charge is not an oxidation state: in a salt it's usually smaller, and in an alloy it also counts how the atoms share the space.", "Our own script averages the atoms' charges, and gives any maximum of the density on a bond between two like atoms of a non-metal or metalloid to those atoms.", "The values leave out spin–orbit coupling.", "The remaining notes are on the crystal's structure and ground state.", "The gap of a halide in r²SCAN is typically 25 to 35% too narrow, by our tests."], "values": {"mean_charges_e": {"Na": 0.91, "Pb": 2.5, "F": -0.75}, "mean_basin_volumes_Å3": {"Na": 8.5, "Pb": 12.7, "F": 15.9}}, "structure": {"cell": {"a": 7.723, "b": 7.667, "c": 6.331, "beta": 124.54}, "sites": [["Na", "2a", 0, 0, 0], ["Na", "4b", 0.016, 0.2702, 0.5504], ["Pb", "2a", 0.4622, 0, 0.0109], ["F", "2a", 0.1238, 0, 0.7481], ["F", "2a", 0.3557, 0, 0.2597], ["F", "2a", 0.6621, 0, 0.8785], ["F", "4b", 0.1596, 0.3119, 0.2881], ["F", "4b", 0.3783, 0.2347, 0.7957]], "relaxed_in": "r²SCAN", "starting_structure": "a calculated one from the Alexandria database"}, "ground_state": {"method": "r²SCAN", "program": "our DFT code", "energy_above_hull_meV_per_atom": 3, "magnetic_order": "none"}, "notes_on_the_results": {"notes": ["The basins leave out 3% of the cell, where the density is under 0.001 electrons per bohr³."]}, "run_times": {"this_property": ["Our DFT code, r²SCAN single point with Bader charges (11 atoms, 245 k-points): 38 s on 4 vCPUs (Intel Xeon)."]}}